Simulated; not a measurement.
{"formula": "Ca2LaSbO6", "space_group": "Pc", "property": "elastic stiffness", "method": {"name": "r²SCAN, from the stresses under strains of about 1% with the atoms relaxed, at 0 K", "program": "dft", "known_error": "In our tests of r²SCAN on semiconductors and insulators without moments, the bulk modulus was typically 6% from the measured one (167 crystals), and the shear modulus 4%, mostly too high (57)."}, "notes": ["The constants are the independent ones, in Voigt's notation, with x along a and y in the plane of a and b.", "The first three moduli are a polycrystal's, as Hill's means of Reuss's and Voigt's bounds, and they give the sound speeds and the Debye temperature. The hydrostatic bulk modulus is a single crystal's, in the limit of zero pressure. The minimum conductivity is Cahill's estimate of what vibrations alone would carry in the same solid fully disordered, at high temperature, and isn't the crystal's.", "An elastically stable crystal can still have unstable vibrations.", "The values leave out spin–orbit coupling.", "The remaining notes are on the crystal's structure and ground state.", "The gap in r²SCAN is typically 20 to 30% too narrow, by our tests."], "values": {"bulk_modulus_GPa": 135, "shear_modulus_GPa": 65.9, "young_modulus_GPa": 170, "poisson_ratio": 0.29, "elastically_stable": true, "elastic_constants_GPa": {"C11": 223, "C12": 108, "C13": 85.5, "C22": 228, "C23": 80.8, "C33": 215, "C44": 72.7, "C55": 61.1, "C66": 71.2, "C15": -0.6, "C25": -15.3, "C35": 16.4, "C46": -5.4}, "density_g_per_cm3": 5.31, "hydrostatic_bulk_modulus_GPa": 134, "bulk_modulus_bounds_GPa": [134, 135], "shear_modulus_bounds_GPa": [64.7, 67.1], "universal_anisotropy_index": 0.19, "bulk_over_shear_modulus": 2.04, "young_moduli_along_x_y_z_GPa": [160, 161, 166], "linear_compressibilities_along_x_y_z_per_TPa": [2.26, 2.26, 2.92], "longitudinal_sound_speed_km_per_s": 6.47, "transverse_sound_speed_km_per_s": 3.52, "mean_sound_speed_km_per_s": 3.93, "debye_temperature_K": 489, "minimum_lattice_thermal_conductivity_W_per_m_K": 1.3}, "structure": {"cell": {"a": 5.67, "b": 5.891, "c": 9.947, "beta": 124.74}, "sites": [["Ca", "2a", 0, 0.1965, 0], ["Ca", "2a", 0.2312, 0.2475, 0.7476], ["La", "2a", 0.4639, 0.3012, 0.4945], ["Sb", "2a", 0.7293, 0.249, 0.2456], ["O", "2a", 0.0651, 0.0664, 0.2983], ["O", "2a", 0.3927, 0.4312, 0.1938], ["O", "2a", 0.4859, 0.0288, 0.6801], ["O", "2a", 0.6156, 0.2963, 0.0171], ["O", "2a", 0.8511, 0.1983, 0.4758], ["O", "2a", 0.9708, 0.4693, 0.8123]], "relaxed_in": "r²SCAN", "starting_structure": "a calculated one from the Alexandria database"}, "ground_state": {"method": "r²SCAN", "program": "dft", "energy_above_hull_meV_per_atom": 0, "magnetic_order": "none"}, "run_times": {"this_property": ["r²SCAN relaxation in a fixed cell for the elastic constants, 9 runs (20 atoms, 72 k-points): from 20 s (3 steps) to 63 s (5 steps) on 16 vCPUs (Intel Xeon), summing to 6.1 min."]}}